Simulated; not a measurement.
{"material": "AlN with Sr on 8.33% of the cation sites and Sn on 8.33% of the cation sites, stress-free", "wanted": "its permittivity, stiffness and piezoelectric constants", "series": ["AlN with 4 X on cation sites and 4 Sn on cation sites, in a cell of 48 formula units, stress-free: the element X changes", "AlN with 4 Sr on cation sites and 4 X on cation sites, in a cell of 48 formula units, stress-free: the element X changes", "AlN with n Sr on cation sites and n Sn on cation sites, in a cell of 48 formula units, stress-free: the number n changes"], "method": "Plane-wave PAW DFT in our DFT code, at 0 K, in a neutral periodic cell of 48 formula units, Al40Sr4Sn4N48, with a smooth cutoff centred at 570 eV (510 in HSE06). Structures were searched with the learned potential PET-MAD, and relaxed on the forces of r²SCAN+rVV10. The cations are in one fixed quasi-random arrangement. The cell's a and c are relaxed, and it keeps its hexagonal shape. Values in r²SCAN, PBEsol, LDA and HSE06 are each relaxed again in that functional, on its own lattice. Gaps are between the last filled and the first empty level on four k-points that include Γ, after a search for lower electronic states. Optical permittivities and Born charges are by perturbation theory, on k-points that our DFT code refines. The ions' harmonic response, the stiffness and the Berry phases are by finite differences on the k-point (¼, ¼, ¼), and in HSE06 on those four points.", "definitions": "Permittivities are relative and at fixed strain, stiffnesses are at fixed field, and piezoelectric constants are the proper ones. All are those of one domain, with no part from moving walls, hopping defects or a change of phase. Axis 3 is c, from a cation to the anion that it bonds along c, and the tensors are averaged about it. d33f = e33/C33 and e31f = e31 − e33·C13/C33 are a clamped film's, kt² = e33²/(e33² + ε₀·ε33·C33), and the sound speed is the longitudinal one at open circuit. The effective polar frequency is that at which one vibration with all the Born charges' strength would give the ions' part of the permittivity. The shifts are means along axis 3, for a field or a strain along it, and linearity is tested only there. Coordinations are Hoppe's effective ones.", "known_errors": ["Mean errors of r²SCAN+rVV10 against measurements at room temperature, with marks that were set beforehand: undoped wurtzites' stiffness, 5% on 15 values (mark 10%); undoped wurtzites' piezoelectric constants, 17% on 6 values (mark 20%); undoped wurtzites' static permittivity, 8% on 5 values (mark 15%); AlScN's stiffness, 5% on 14 values (mark 10%) and 8% on 6 changes with doping (mark 50%); AlScN's piezoelectric constants e, 10% on 11 values (mark 20%) and 22% on 2 changes with doping (mark 50%); AlScN's piezoelectric constants d, 13% on 7 values (mark 30%); d33 in wurtzite alloys other than AlScN, 57% on 4 values (mark 30%), which misses; their gain in d33, 37% on 6 changes with doping (mark 50%); AlN alloys' coupling, 36% on 7 values (mark 30%) and 65% on 2 changes with doping (mark 50%), which misses; AlN alloys' sound speed, 6% on 5 values (mark 7%) and 20% on 3 changes with doping (mark 50%); AlN alloys' static permittivity, 19% on 8 values (mark 20%); wurtzites' optical permittivity, 12% on 11 values (mark 10%) and 37% on 5 changes with doping (mark 50%), which misses.", "For AlN and its alloys alone, the sizes were off by these amounts: static permittivity −35 to +15% (9 values); constants e −13 to +24% (14 values); constants d −22 to +28% (9 values); coupling −4 to +94% (7 values); stiffness −16 to +14% (19 values); optical permittivity −6 to −3% (3 values).", "Most alloys' measured values are films' or resonators', and laboratories differ by up to about half, so that error may not all be the method's. Strained films, GaN's piezoelectric constants and hosts other than AlN, GaN and ZnO weren't checked against measurements.", "Against denser k-meshes, in three alloys, the semilocal permittivities, stiffnesses and e33 moved by 0.2% at most, and the shears' e by under 2%.", "In 8 polar cells VASP, along our DFT code's patterns of shifts, differed on average by 12.6% in the ions' part of ε33, 1.2% in e33 and 0.3% in C33.", "In 12 nitride alloys, the standard deviation between two or three quasi-random arrangements was 0 to 8% in e33, 1 to 12% in d33f and 0 to 5% in ε33."], "phases": {"wurtzite": {"static_permittivity_33": {"r²SCAN+rVV10": 11.02, "r²SCAN": 11.1, "PBEsol": 11.73, "LDA": 11.42, "HSE06": 10.94}, "static_permittivity_11": {"r²SCAN+rVV10": 8.9, "r²SCAN": 8.93, "PBEsol": 9.51, "LDA": 9.28, "HSE06": 8.77}, "optical_permittivity_33": {"r²SCAN+rVV10": 4.85, "r²SCAN": 4.83, "PBEsol": 5.33, "LDA": 5.22, "HSE06": 4.67}, "optical_permittivity_11": {"r²SCAN+rVV10": 4.67, "r²SCAN": 4.65, "PBEsol": 5.11, "LDA": 5.01, "HSE06": 4.51}, "e33_C_per_m2": {"r²SCAN+rVV10": 1.32, "r²SCAN": 1.26, "PBEsol": 1.39, "LDA": 1.46, "HSE06": 1.31}, "e31_C_per_m2": {"r²SCAN+rVV10": -0.54, "r²SCAN": -0.52, "PBEsol": -0.57, "LDA": -0.59, "HSE06": -0.54}, "e15_C_per_m2": {"r²SCAN+rVV10": -0.41, "r²SCAN": -0.39, "PBEsol": -0.43, "LDA": -0.45, "HSE06": -0.4}, "d33_pm_per_V": {"r²SCAN+rVV10": 6.0, "r²SCAN": 5.7, "PBEsol": 6.9, "LDA": 7.0, "HSE06": 6.0}, "d31_pm_per_V": {"r²SCAN+rVV10": -2.6, "r²SCAN": -2.5, "PBEsol": -3.0, "LDA": -3.1, "HSE06": -2.6}, "d15_pm_per_V": {"r²SCAN+rVV10": -4.3, "r²SCAN": -4.1, "PBEsol": -4.9, "LDA": -5.0, "HSE06": -4.2}, "d33f_pm_per_V": {"r²SCAN+rVV10": 4.2, "r²SCAN": 4.03, "PBEsol": 4.75, "LDA": 4.76, "HSE06": 4.19}, "e31f_C_per_m2": {"r²SCAN+rVV10": -0.99, "r²SCAN": -0.94, "PBEsol": -1.07, "LDA": -1.12, "HSE06": -0.99}, "thickness_coupling_kt2_percent": {"r²SCAN+rVV10": 5.4, "r²SCAN": 4.9, "PBEsol": 6.0, "LDA": 6.4, "HSE06": 5.4}, "C33_GPa": {"r²SCAN+rVV10": 315, "r²SCAN": 314, "PBEsol": 292, "LDA": 307, "HSE06": 314}, "C11_GPa": {"r²SCAN+rVV10": 324, "r²SCAN": 322, "PBEsol": 302, "LDA": 317, "HSE06": 325}, "C12_GPa": {"r²SCAN+rVV10": 128, "r²SCAN": 125, "PBEsol": 123, "LDA": 131, "HSE06": 127}, "C13_GPa": {"r²SCAN+rVV10": 107, "r²SCAN": 104, "PBEsol": 105, "LDA": 111, "HSE06": 107}, "C44_GPa": {"r²SCAN+rVV10": 94, "r²SCAN": 95, "PBEsol": 87, "LDA": 90, "HSE06": 96}, "sound_speed_along_c_km_per_s": {"r²SCAN+rVV10": 9.23, "r²SCAN": 9.21, "PBEsol": 8.95, "LDA": 9.08, "HSE06": 9.21}, "gap_eV": {"r²SCAN+rVV10": 2.22, "r²SCAN": 2.23, "PBEsol": 1.73, "LDA": 1.87, "HSE06": 3.12}, "lattice_constants_A": {"r²SCAN+rVV10": [3.205, 5.13], "r²SCAN": [3.21, 5.139], "PBEsol": [3.212, 5.137], "LDA": [3.186, 5.096], "HSE06": [3.205, 5.125]}, "what_explains_them_in_r²SCAN+rVV10": {"c_over_a": 1.601, "mean_u": 0.3823, "least_and_most_buckling_of_a_column_A": [0.26, 0.73], "volume_per_cation_site_A3": 22.81, "density_g_per_cm3": 3.907, "by_element": {"Al": {"coordination": 3.9, "bond_A": 1.905, "bader_charge_e": 2.49, "born_charge_11_33_e": [2.57, 2.69], "shift_against_N_pm_per_MV_per_cm": 0.28, "shift_against_N_pm_per_percent_of_strain": 0.78}, "Sr": {"coordination": 4.1, "bond_A": 2.361, "bader_charge_e": 1.41, "born_charge_11_33_e": [2.29, 2.36], "shift_against_N_pm_per_MV_per_cm": 0.14, "shift_against_N_pm_per_percent_of_strain": 2.15}, "Sn": {"coordination": 4.1, "bond_A": 2.067, "bader_charge_e": 2.04, "born_charge_11_33_e": [3.22, 3.56], "shift_against_N_pm_per_MV_per_cm": 0.33, "shift_against_N_pm_per_percent_of_strain": 1.28}, "N": {"coordination": 3.7, "bond_A": 1.919, "bader_charge_e": -2.36, "born_charge_11_33_e": [-2.6, -2.74]}}, "largest_shear_stress_that_the_held_shape_leaves_GPa": 0.9, "effective_polar_frequency_11_33_per_cm": [597, 521], "ions'_part_of_the_permittivity_33": {"linear": 6.17, "between fields of ±1 MV/cm": 6.18}, "with_the_ions_clamped": {"e33_C_per_m2": -0.45, "C33_GPa": 420}, "ions'_part_of_e33_C_per_m2": {"linear": 1.77, "between strains of ±0.5%": 1.77}}}}, "changes": {"from": "AlN, stress-free", "the wurtzite phase's static permittivity along c": {"r²SCAN+rVV10": 1.87, "r²SCAN": 1.93, "PBEsol": 1.94, "LDA": 1.89, "HSE06": 1.79, "methods_agree_on_the_sign": "yes"}, "the wurtzite phase's e33, in C/m²": {"r²SCAN+rVV10": -0.19, "r²SCAN": -0.2, "PBEsol": -0.2, "LDA": -0.18, "HSE06": -0.22, "methods_agree_on_the_sign": "yes"}, "the wurtzite phase's d33 with its plane clamped, in pm/V": {"r²SCAN+rVV10": 0.28, "r²SCAN": 0.22, "PBEsol": 0.27, "LDA": 0.33, "HSE06": 0.17, "methods_agree_on_the_sign": "yes"}, "the wurtzite phase's thickness coupling kt², in %": {"r²SCAN+rVV10": -1.4, "r²SCAN": -1.5, "PBEsol": -1.6, "LDA": -1.5, "HSE06": -1.7, "methods_agree_on_the_sign": "yes"}, "the wurtzite phase's C33, in GPa": {"r²SCAN+rVV10": -69, "r²SCAN": -70, "PBEsol": -62, "LDA": -64, "HSE06": -67, "methods_agree_on_the_sign": "yes"}}, "r²SCAN+rVV10_structure_of_the_wurtzite_phase": {"cell_A": [[9.614, 0.0, 0.0], [0.0, 11.101, 0.0], [0.0, 0.0, 10.261]], "fractional_positions": {"Al": "0.0012 0.9979 0.9973; 0.1626 0.2470 0.9954; 0.0002 0.1622 0.2457; 0.1607 0.4062 0.2510; 0.9957 0.9985 0.4993; 0.1602 0.2531 0.4974; 0.9958 0.1657 0.7464; 0.1596 0.4073 0.7486; 0.0061 0.5015 0.9922; 0.1568 0.7534 0.0081; 0.9997 0.6699 0.2550; 0.1586 0.9238 0.2476; 0.9952 0.5024 0.5091; 0.1502 0.7574 0.4992; 0.9974 0.6688 0.7474; 0.1537 0.9184 0.7564; 0.3291 0.9940 0.9877; 0.4999 0.2555 0.0073; 0.3303 0.1720 0.2414; 0.5029 0.4060 0.2419; 0.5004 0.2471 0.4902; 0.3299 0.1562 0.7548; 0.3262 0.4919 0.0198; 0.5007 0.7471 0.0040; 0.5059 0.9268 0.2576; 0.5121 0.7552 0.5057; 0.5007 0.9140 0.7531; 0.8302 0.2569 0.9850; 0.6685 0.1606 0.2580; 0.6725 0.9961 0.5017; 0.8349 0.2459 0.5036; 0.6638 0.1643 0.7366; 0.8393 0.4204 0.7498; 0.6676 0.5028 0.0002; 0.8436 0.7487 0.9904; 0.8387 0.9225 0.2587; 0.6766 0.5015 0.5081; 0.8383 0.7524 0.5089; 0.6778 0.6728 0.7476; 0.8424 0.9142 0.7459", "Sr": "0.3311 0.0117 0.5026; 0.5100 0.3971 0.7591; 0.3291 0.6744 0.7673; 0.6687 0.0082 0.9893", "Sn": "0.3277 0.6712 0.2340; 0.3300 0.4930 0.4897; 0.8417 0.4110 0.2495; 0.6756 0.6748 0.2547", "N": "0.9961 0.0033 0.1849; 0.1583 0.2486 0.1815; 0.9976 0.1658 0.4352; 0.1409 0.4145 0.4333; 0.9982 0.0064 0.6858; 0.1621 0.2426 0.6884; 0.9949 0.1661 0.9354; 0.1676 0.4133 0.9404; 0.0123 0.5073 0.1832; 0.1472 0.7601 0.1921; 0.9931 0.6609 0.4392; 0.1347 0.9069 0.4241; 0.0022 0.4996 0.6941; 0.1334 0.7674 0.6779; 0.0066 0.6625 0.9369; 0.1616 0.9135 0.9473; 0.3330 0.0014 0.1939; 0.5076 0.2416 0.1918; 0.3271 0.2122 0.4162; 0.5218 0.4162 0.4354; 0.3251 0.9910 0.7317; 0.4899 0.2045 0.6635; 0.3346 0.1701 0.9453; 0.4958 0.4241 0.9902; 0.3284 0.4830 0.2112; 0.5076 0.7653 0.1884; 0.3330 0.6800 0.4447; 0.5272 0.9044 0.4346; 0.3080 0.4824 0.6798; 0.5312 0.7612 0.6817; 0.3266 0.6603 0.0065; 0.4737 0.8933 0.9332; 0.6738 0.0002 0.2186; 0.8319 0.2385 0.1794; 0.6721 0.1670 0.4424; 0.8358 0.4135 0.4498; 0.6740 0.9975 0.6977; 0.8335 0.2539 0.6877; 0.6586 0.2117 0.9141; 0.8376 0.4241 0.9426; 0.6651 0.4992 0.1884; 0.8479 0.7580 0.1838; 0.6742 0.6640 0.4512; 0.8356 0.9135 0.4460; 0.6972 0.5157 0.6851; 0.8382 0.7512 0.6912; 0.6689 0.6671 0.9439; 0.8657 0.9006 0.9256"}}, "run_times": ["one phase's search with PET-MAD, and its r²SCAN+rVV10 relaxations in our DFT code, 2 runs (96 atoms): 108 to 234 s each on 8 vCPUs (AMD EPYC, Intel Xeon).", "r²SCAN+rVV10 relaxations and responses to fields and strains, for 1 phase, in our DFT code (96 atoms): 740 s on 16 vCPUs (Intel Xeon).", "the phases relaxed again in r²SCAN, in our DFT code, with steps from PET-MAD (96 atoms): 63 s on 8 vCPUs (Intel Xeon).", "r²SCAN relaxations and responses to fields and strains, for 1 phase, in our DFT code (96 atoms): 625 s on 16 vCPUs (Intel Xeon).", "the phases relaxed again in PBEsol, in our DFT code, with steps from PET-MAD (96 atoms): 100 s on 8 vCPUs (Intel Xeon).", "PBEsol relaxations and responses to fields and strains, for 1 phase, in our DFT code (96 atoms): 444 s on 16 vCPUs (AMD EPYC).", "the phases relaxed again in LDA, in our DFT code, with steps from PET-MAD (96 atoms): 40 s on 8 vCPUs (Intel Xeon).", "LDA relaxations and responses to fields and strains, for 1 phase, in our DFT code (96 atoms): 249 s on 16 vCPUs (AMD EPYC).", "HSE06 relaxations and responses to fields and strains, for 1 phase, in our DFT code (96 atoms): 7,297 s on 16 vCPUs (Intel Xeon)."]}